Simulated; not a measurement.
{"title": "Selective deposition: binding and first reactions of Hf(OiPr)₄ [tetraisopropoxohafnium] on bare W(110)", "notation": "A star marks what is bound to the surface. OiPr is isopropoxo.", "series": [{"series": "Selective deposition: Hf(OiPr)₄ [tetraisopropoxohafnium] on each surface", "what_changes": "the surface"}, {"series": "Selective deposition: each precursor on bare W(110)", "what_changes": "the precursor"}], "method": {"slab": "The slab was cut from the bulk crystal, with 4 atomic layers. The lowest 2 are held at the bulk's places. Its pattern was then repeated in a wider cell. For this record DFT relaxed all but the 42 held atoms of the slab's 84 (W₈₄), in a periodic cell of 12.94 by 12.94 Å at 118° (1.48 nm²) that is 30 Å high.", "dft": "Plane-wave PAW DFT, with a cutoff of 540 eV (around which the plane waves fade out), a 3×3 mesh of k-points shifted from Γ by 0.5 and 0.5 of a step, Gaussian smearing of 0.2 eV and a dipole correction. Each gas is one molecule in a box, at the same cutoff. Structures were converged on r²SCAN+rVV10's own forces, to 0.03 eV/Å unless a doubt says otherwise, by our optimiser, in which a learned potential only chooses the next point. Each energy is then a single point with a search for lower electronic states, magnetic ones included. The values in optB88-vdW, rev-vdW-DF2 and RPBE are such single points on r²SCAN+rVV10's structures, and not those methods' own minima or saddles. RPBE has no dispersion term, so can put a state that dispersion binds, as it does a large adsorbed molecule, far too high.", "search_for_poses": "Poses of the whole molecule were proposed by the learned potential PET-MAD-S 1.6.0 and another learned potential, from 240 starts and by brief heating. DFT relaxed 6 of the lowest. The bound state is the lowest that stayed whole, of those and of the reactions' own starts, and a lower one may exist.", "search_for_reactions": "The sorts of reaction were chosen by rule, from the molecule's groups and the face's sites. Each was searched with the potential PET-MAD (PET-MAD-S 1.6, learned from r²SCAN without spin), with D3(BJ) added, from many docked starts at a few sites of each kind and from the lowest poses, by climbing from half-made bonds and by driving them. DFT followed the likeliest paths of the likeliest sorts, going by their tops and by how firmly their products are held. A product is its own path's, and a lower one may lie at another site. A saddle has a negative curvature in DFT, and was followed down on both sides. No barrier was searched for between the gas, the bound state and a path's own start. A lower path, or another reaction altogether, may exist.", "warnings": "The optimiser's points go through the program's interface for dynamics, which can warn of a trajectory's energy whenever the search jumps to an unrelated structure. A real change of electronic state at a given structure shows against its single point, and is then listed as a doubt.", "states": "All of these are r²SCAN+rVV10's, unless a key names another method. An atom's number is its place in the cell, and a bonded neighbour is any atom within about 1.3 times the sum of the covalent radii, which at a saddle can be a mere contact. Energies count from the surface before the step, with any arriving gas far away. An imaginary wavenumber is from DFT's curvature along a direction that the optimiser's model gave, so its size is a lower limit. Where a molecule has no bound empty level, its LUMO is a state of its box. A d band's centre is taken from 10 eV below the Fermi level to 5 eV above. The dipole is the whole cell's, and is positive where its positive end is on top. Lists of vibrations hold the other atoms still, and so can give a smaller imaginary one. Positions are those of the molecule and the atoms that hold it, with the vacuum along +z."}, "known_errors": ["This method's transition states missed our check against measurements: r²SCAN+rVV10 put 18 of 19, mostly of small molecules on silicon and metals, lower against the gas than experiments do, and was off by 0.38 eV on average (76% of their mean size, or 3.7 decades in a rate at 250 °C), and rev-vdW-DF2 by 0.30 eV (59%). A second check judged r²SCAN+rVV10's mean errors by pass marks that we fixed beforehand. Its measurements are mostly of small molecules, and its desorptions mostly of weakly bound ones, near 200 K. The 55 free-energy barriers to desorption from metals were 22% off, mostly too high, which passes, but is no better than guessing one value for all (rev-vdW-DF2 was 30% off, mostly too low, and misses). Without Au and Ag r²SCAN+rVV10's error is 32%, which would miss. The 31 on bare oxides and graphite were 18% off, which passes (rev-vdW-DF2 was 29% off, and misses). The 20 prefactors of desorption were 1.5 decades off, mostly too high, which only just passes, but is no better than guessing one value for all. The 16 free-energy barriers to a first reaction on metals were 26% off, mostly too low, which misses (rev-vdW-DF2 was 26% off, mostly too low, and misses). The 14 free-energy barriers to a layer's decomposition on metals were 51% off, mostly too high, which misses, and is no better than guessing one value for all (rev-vdW-DF2 was 50% off, and misses). The worst was four times too high, in a perfect layer that left its fragments no free site, and 3 more layers gave no value. The 10 chances that a precursor reacts at a collision were 4.2 decades off, too high in 8, which misses, and is no better than guessing one value for all (rev-vdW-DF2 was 4.0 decades off, too high in 8, and misses). About half of those references are our estimates from the dose that saturates a face, whereas the calculation is for its best site. The 12 chances that H₂ or CH₄ reacts at a collision with a metal were 1.6 decades off, too high in 12, which passes (rev-vdW-DF2 was 1.0 decades off, too high in 10, and passes). The 43 full layers' densities were 27% off, which misses. On metals the outcome was right for 42 of 43 molecules that react on heating, and 18 of 27 that leave whole, which misses. Another 5 of its slowest cases hadn't ended. No rate was checked for a precursor of Mo, Ru or Hf, on a native oxide, or for any precursor on a layer.", "In r²SCAN+rVV10, 39 bound states moved by 0.02 eV on average (1% of the binding), and by 0.2 eV at most. The tops of 34 fastest reactions moved by 0.11 eV (11% of the barrier): four were lower by 0.1 to 0.5 eV, and three were higher, the worst by 0.8 and 1.2 eV. Once a slower reaction's top fell by 0.5 eV, which made it the fastest. Both searches share their potentials and their rules for sites, so they can miss the same path.", "Outside the rates, energies are electronic ones, extrapolated to no smearing, with no zero-point, thermal or entropy terms and no spin–orbit coupling. They hold for this slab and coverage, and the slab's size wasn't varied for this case.", "The face is one ideal slab, without steps, defects or impurities other than any that its description names, and it carries one such molecule in each cell.", "These are calculated steps on ideal slabs, and no forecast of whether or where a film grows, even where the methods agree. A rule that we built on such steps called 22 of 50 published cases of selective deposition rightly (44%), where always saying “no selectivity” gets 25."], "binding": {"value": {"quantity": "adsorption energy, which is negative where it binds. With its sign turned it's the barrier to desorption, if none lies in the way of adsorption", "eV": {"r²SCAN+rVV10": -4.01, "optB88-vdW": -3.57, "rev-vdW-DF2": -3.39, "RPBE": -0.01}, "agreement": "The slab's 3 methods with dispersion agree on the sign, and span 0.62 eV, or 15% of r²SCAN+rVV10's value."}, "relaxed_poses_above_the_lowest_in_r²SCAN+rVV10_eV": "0.00, 0.12, 0.20, 0.23, 0.34, 0.39. These are the relaxations' own energies, before any search for a lower magnetic state.", "held_by": "4 bonds between its Hf and the face's W and 3 bonds between its O and the face's W", "shortest_distances_Å": {"its Hf to the face's W": 2.79, "its O to the face's W": 2.07}, "its_most_stretched_bond": "Hf–O, by 13%", "states": {"the surface alone": {"bonded_neighbours_Å": {"W65": "10 W at 2.68 to 3.16", "W70": "10 W at 2.68 to 3.16"}, "bader_charges_e": {"W65": -0.06, "W70": -0.06}, "work_function_eV": 4.99, "d_band_centres_from_the_fermi_level_eV": {"W65": -0.19, "W70": -0.19}, "dipole_e_Å": 0.07}, "the free molecule": {"bonded_neighbours_Å": {"Hf85": "O100 1.92, O111 1.92, O122 1.92, O89 1.92", "O111": "C109 1.40, Hf85 1.92"}, "bader_charges_e": {"Hf85": 2.64, "O111": -1.27}, "homo_lumo_gap_eV": {"r²SCAN+rVV10": 5.94}}, "the bound molecule": {"bonded_neighbours_Å": {"W65": "10 W at 2.64 to 3.32, Hf85 2.79", "W70": "O111 2.07, 10 W at 2.74 to 3.22, Hf85 3.18", "Hf85": "O100 1.92, O122 2.10, O111 2.15, O89 2.17, W65 2.79, W69 3.10, W70 3.18, W64 3.21", "O111": "C109 1.44, W70 2.07, Hf85 2.15"}, "bader_charges_e": {"W65": -0.32, "W70": 0.36, "Hf85": 2.23, "O111": -1.23, "sum over the atoms from the gas": -0.53}, "work_function_eV": 3.49, "dipole_e_Å": 1.3}}, "vibrations": {"method": "r²SCAN+rVV10, harmonic, with imaginary wavenumbers written as negative", "moving_atoms": "C12H28HfO4", "zero_point_energy_less_the_reactants_eV": -0.03, "wavenumbers_per_cm": [3113, 3110, 3108, 3106, 3103, 3100, 3097, 3096, 3095, 3094, 3093, 3090, 3081, 3059, 3057, 3047, 3022, 3018, 3014, 3013, 3005, 2960, 2957, 2941, 2878, 2866, 2858, 2711, 1499, 1492, 1489, 1481, 1479, 1476, 1474, 1470, 1467, 1465, 1457, 1455, 1451, 1439, 1432, 1418, 1395, 1393, 1389, 1387, 1376, 1375, 1372, 1364, 1358, 1356, 1343, 1337, 1328, 1323, 1321, 1292, 1179, 1177, 1177, 1154, 1153, 1152, 1149, 1148, 1136, 1108, 1105, 1097, 1025, 943, 939, 935, 933, 929, 926, 917, 916, 906, 898, 885, 859, 833, 827, 823, 554, 547, 537, 534, 518, 457, 451, 442, 429, 417, 408, 406, 341, 324, 304, 297, 289, 282, 277, 269, 251, 232, 225, 223, 219, 209, 201, 198, 182, 174, 161, 149, 137, 128, 113, 108, 99, 97, 89, 87, 75, 72, 55, 49, 46, 36, 29]}, "positions_Å": "W64 2.30 3.85 12.80; W65 2.06 6.60 12.59; W69 4.89 4.86 12.75; W70 4.61 7.65 12.82; Hf85 3.15 5.94 15.07; C86 1.93 1.91 16.15; C87 1.29 3.19 15.65; C88 0.62 4.00 16.74; O89 2.26 3.97 14.93; H90 1.17 1.24 16.55; H91 2.67 2.11 16.93; H92 2.43 1.38 15.33; H93 0.50 2.91 14.93; H94 1.33 4.33 17.50; H95 -0.15 3.39 17.21; H96 0.15 4.89 16.30; C97 2.08 7.77 18.73; C98 1.34 7.29 17.49; C99 0.62 8.40 16.76; O100 2.24 6.64 16.62; H101 2.60 6.94 19.20; H102 1.37 8.20 19.45; H103 2.81 8.54 18.46; H104 0.59 6.54 17.81; H105 0.08 8.01 15.89; H106 1.33 9.15 16.39; H107 -0.10 8.90 17.41; C108 4.66 9.60 16.14; C109 5.40 8.33 15.77; C110 5.80 7.51 16.98; O111 4.58 7.54 14.89; H112 3.72 9.36 16.63; H113 4.43 10.20 15.24; H114 5.27 10.22 16.80; H115 6.31 8.59 15.20; H116 4.91 7.20 17.54; H117 6.35 6.63 16.66; H118 6.44 8.10 17.63; C119 4.79 3.98 17.15; C120 5.33 3.73 15.75; C121 6.84 3.63 15.79; O122 4.90 4.79 14.87; H123 3.71 4.15 17.14; H124 5.28 4.83 17.61; H125 4.97 3.10 17.77; H126 4.90 2.79 15.35; H127 7.25 3.12 14.90; H128 7.15 3.00 16.63; H129 7.31 4.61 15.88"}, "reactions": [{"sort": "scission of one of its C–H bonds", "equation": "Hf(OiPr)₄ → C₁₂H₂₇HfO₄* + H*, by C–H scission", "reacting_bonds": {"where_the_path's_search_began": "at a C bonded to one C and three H, over one W atom", "bonds_to_break": ["C108–H113"], "pairs_that_the_search_drew_together": ["H113–W83", "C108–W83"]}, "outcome": "One saddle was found on the path.", "values": [{"quantity": "barrier, from the bound molecule to the highest saddle", "eV": {"r²SCAN+rVV10": 0.65, "optB88-vdW": 0.7, "rev-vdW-DF2": 0.62, "RPBE": 0.77}, "agreement": "The slab's 3 methods with dispersion span 0.08 eV, or 12% of r²SCAN+rVV10's value."}, {"quantity": "energy of the highest saddle, from the reactants apart", "eV": {"r²SCAN+rVV10": -3.35, "optB88-vdW": -2.87, "rev-vdW-DF2": -2.77, "RPBE": 0.76}, "agreement": "The slab's 3 methods with dispersion agree on the sign, and span 0.58 eV, or 17% of r²SCAN+rVV10's value. RPBE, without dispersion, has the opposite sign to r²SCAN+rVV10."}, {"quantity": "reaction energy with all the products on the surface, from the reactants apart", "eV": {"r²SCAN+rVV10": -4.68, "optB88-vdW": -4.0, "rev-vdW-DF2": -3.93, "RPBE": -0.24}, "agreement": "The slab's 3 methods with dispersion agree on the sign, and span 0.75 eV, or 16% of r²SCAN+rVV10's value. RPBE, without dispersion, has the same sign as r²SCAN+rVV10."}], "states": [{"state": "the path's start", "is": "a minimum", "energy_eV": -3.86, "lengths_Å": {"C108–H113": 1.11, "H113–W83": 2.2, "C108–W83": 3.06}, "bonded_neighbours_Å": {"W83": "10 W at 2.69 to 3.19", "C108": "H112 1.09, H114 1.09, H113 1.11, C109 1.52", "H113": "C108 1.11"}, "bader_charges_e": {"W83": 0.01, "C108": 0.01, "H113": -0.07, "sum over the atoms from the gas": -0.61}, "work_function_eV": 3.52, "dipole_e_Å": 1.28, "other_bonds_since_the_reactants": "W73–Hf85, W73–O100, W74–Hf85, W77–Hf85, W77–O89, W78–Hf85 and W78–O111 formed"}, {"state": "the saddle", "is": "a saddle", "energy_eV": -3.35, "lengths_Å": {"C108–H113": 1.47, "H113–W83": 1.82, "C108–W83": 2.41}, "imaginary_wavenumber_per_cm": 1146, "bonded_neighbours_Å": {"W83": "H113 1.82, C108 2.41, 10 W at 2.72 to 3.18", "C108": "H114 1.09, H112 1.09, C109 1.52, W83 2.41", "H113": "W83 1.82"}, "bader_charges_e": {"W83": 0.26, "C108": -0.25, "H113": -0.14, "sum over the atoms from the gas": -0.92}, "work_function_eV": 3.59, "dipole_e_Å": 1.22, "other_bonds_since_the_reactants": "W73–Hf85, W73–O100, W74–Hf85, W77–Hf85, W77–O89, W78–Hf85 and W78–O111 formed"}, {"state": "the path's end", "is": "a minimum", "energy_eV": -4.68, "lengths_Å": {"C108–H113": 2.94, "H113–W83": 2.05, "C108–W83": 2.26}, "bonded_neighbours_Å": {"W83": "H113 2.05, C108 2.26, 10 W at 2.68 to 3.24", "C108": "H114 1.10, H112 1.13, C109 1.54, W83 2.26, W79 2.51", "H113": "W67 1.89, W66 2.04, W83 2.05"}, "bader_charges_e": {"W83": 0.38, "C108": -0.42, "H113": -0.5, "sum over the atoms from the gas": -1.52}, "work_function_eV": 3.57, "dipole_e_Å": 1.23, "other_bonds_since_the_reactants": "W66–H113, W67–H113, W73–Hf85, W73–O100, W74–Hf85, W77–Hf85, W77–O89, W78–Hf85 and 3 more formed"}], "vibrations_at_its_top": {"method": "r²SCAN+rVV10, harmonic, with imaginary wavenumbers written as negative", "moving_atoms": "C12H28HfO4", "zero_point_energy_less_the_reactants_eV": -0.18, "wavenumbers_per_cm": [3141, 3129, 3114, 3107, 3102, 3102, 3095, 3095, 3088, 3081, 3074, 3059, 3058, 3057, 3049, 3037, 3017, 3003, 3002, 2997, 2974, 2967, 2940, 2911, 2908, 2856, 2847, 1760, 1494, 1490, 1485, 1480, 1479, 1475, 1469, 1468, 1467, 1464, 1461, 1454, 1447, 1432, 1406, 1395, 1391, 1383, 1379, 1376, 1374, 1369, 1365, 1358, 1349, 1342, 1340, 1333, 1330, 1325, 1189, 1178, 1172, 1169, 1154, 1146, 1144, 1140, 1127, 1125, 1112, 1101, 1043, 1014, 966, 939, 934, 932, 929, 923, 921, 920, 916, 895, 860, 854, 845, 821, 749, 601, 571, 552, 525, 513, 477, 452, 449, 424, 419, 417, 413, 405, 385, 343, 312, 289, 284, 280, 271, 265, 258, 242, 240, 234, 223, 215, 197, 187, 173, 158, 150, 139, 138, 134, 118, 110, 104, 98, 91, 80, 65, 57, 47, 46, 32, 25, -1147]}, "positions_Å": {"the saddle": "W73 -5.43 3.30 12.85; W77 -2.82 4.33 12.75; W78 -3.11 7.09 12.78; W83 -3.27 9.82 12.76; Hf85 -4.51 5.42 15.05; C86 -1.28 4.76 16.71; C87 -1.70 3.74 15.67; C88 -2.21 2.45 16.27; O89 -2.71 4.32 14.82; H90 -0.44 4.37 17.29; H91 -2.10 4.97 17.40; H92 -0.96 5.69 16.23; H93 -0.84 3.53 15.02; H94 -3.07 2.63 16.90; H95 -1.42 1.98 16.86; H96 -2.49 1.75 15.47; C97 -7.45 2.90 16.01; C98 -5.95 2.70 16.02; C99 -5.58 1.23 16.00; O100 -5.32 3.42 14.94; H101 -7.72 3.95 15.90; H102 -7.89 2.51 16.93; H103 -7.92 2.34 15.18; H104 -5.55 3.16 16.94; H105 -4.51 1.07 15.97; H106 -6.04 0.74 15.13; H107 -5.98 0.74 16.89; C108 -3.10 9.51 15.15; C109 -2.60 8.17 15.65; C110 -2.90 7.99 17.12; O111 -3.20 7.10 14.89; H112 -4.19 9.56 15.21; H113 -2.09 9.89 14.15; H114 -2.71 10.31 15.79; H115 -1.51 8.10 15.47; H116 -3.98 8.02 17.29; H117 -2.52 7.04 17.50; H118 -2.44 8.79 17.69; C119 -6.88 8.06 16.86; C120 -6.93 6.55 16.89; C121 -7.25 6.01 18.27; O122 -5.70 6.01 16.45; H123 -6.61 8.41 15.86; H124 -6.16 8.44 17.58; H125 -7.86 8.48 17.09; H126 -7.71 6.22 16.18; H127 -7.28 4.92 18.26; H128 -8.21 6.38 18.62; H129 -6.48 6.32 18.98", "the path's end": "W66 -0.57 8.17 12.64; W67 -0.79 10.92 12.63; W73 -5.44 3.28 12.81; W77 -2.84 4.33 12.77; W78 -3.12 7.04 12.76; W79 -5.78 8.73 12.74; W83 -3.35 9.85 12.74; Hf85 -4.65 5.36 15.04; C86 -1.55 5.10 16.76; C87 -1.74 3.99 15.75; C88 -2.07 2.65 16.39; O89 -2.80 4.34 14.83; H90 -0.73 4.86 17.43; H91 -2.46 5.23 17.36; H92 -1.33 6.04 16.25; H93 -0.83 3.89 15.15; H94 -2.99 2.71 16.97; H95 -1.26 2.35 17.05; H96 -2.18 1.88 15.62; C97 -7.42 2.49 15.91; C98 -5.90 2.49 15.94; C99 -5.34 1.09 15.85; O100 -5.37 3.33 14.89; H101 -7.83 3.50 15.85; H102 -7.81 2.00 16.81; H103 -7.79 1.90 15.06; H104 -5.57 2.96 16.88; H105 -4.26 1.08 15.78; H106 -5.78 0.56 14.98; H107 -5.65 0.51 16.73; C108 -4.32 9.27 14.70; C109 -3.41 8.34 15.52; C110 -3.81 8.22 16.98; O111 -3.35 7.05 14.90; H112 -5.37 8.88 14.84; H113 -1.57 9.58 13.73; H114 -4.37 10.24 15.20; H115 -2.39 8.74 15.48; H116 -4.81 7.80 17.09; H117 -3.11 7.59 17.52; H118 -3.80 9.21 17.44; C119 -7.55 7.53 16.88; C120 -7.25 6.04 16.87; C121 -7.43 5.41 18.24; O122 -5.92 5.81 16.42; H123 -7.38 7.96 15.89; H124 -6.93 8.06 17.61; H125 -8.60 7.69 17.14; H126 -7.93 5.57 16.15; H127 -7.22 4.34 18.20; H128 -8.45 5.55 18.59; H129 -6.75 5.87 18.96"}}, {"sort": "scission of its Hf–OiPr bond", "equation": "Hf(OiPr)₄ → Hf(OiPr)₃* + OiPr*", "reacting_bonds": {"where_the_path's_search_began": "over one W atom", "bonds_to_break": ["Hf85–O89"], "pairs_that_the_search_drew_together": ["Hf85–W64", "O89–W64"]}, "outcome": "One saddle was found on the path. Another proposed path has a saddle 0.23 eV lower in r²SCAN+rVV10, but was passed over, as its product was poorer or its other stages higher or not found. The product has a lower form, which a learned potential found and DFT relaxed, and the way to it wasn't calculated. The reaction energy is that form's.", "values": [{"quantity": "barrier, from the bound molecule to the highest saddle", "eV": {"r²SCAN+rVV10": 0.53, "optB88-vdW": 0.52, "rev-vdW-DF2": 0.49, "RPBE": 0.33}, "agreement": "The slab's 3 methods with dispersion span 0.04 eV, or 8% of r²SCAN+rVV10's value."}, {"quantity": "energy of the highest saddle, from the reactants apart", "eV": {"r²SCAN+rVV10": -3.48, "optB88-vdW": -3.05, "rev-vdW-DF2": -2.9, "RPBE": 0.32}, "agreement": "The slab's 3 methods with dispersion agree on the sign, and span 0.58 eV, or 17% of r²SCAN+rVV10's value. RPBE, without dispersion, has the opposite sign to r²SCAN+rVV10."}, {"quantity": "reaction energy with all the products on the surface, from the reactants apart", "eV": {"r²SCAN+rVV10": -3.89, "optB88-vdW": -3.37, "rev-vdW-DF2": -3.22, "RPBE": 0.15}, "agreement": "The slab's 3 methods with dispersion agree on the sign, and span 0.67 eV, or 17% of r²SCAN+rVV10's value. RPBE, without dispersion, has the opposite sign to r²SCAN+rVV10."}], "states": [{"state": "the saddle", "is": "a saddle", "energy_eV": -3.48, "lengths_Å": {"Hf85–O89": 3.37, "Hf85–W64": 3.47, "O89–W64": 2.01}, "imaginary_wavenumber_per_cm": 111, "bonded_neighbours_Å": {"W64": "O89 2.01, 10 W at 2.72 to 3.27, Hf85 3.47", "Hf85": "O100 1.92, O111 2.02, O122 2.04, W65 2.79, W70 3.06, W69 3.11, W64 3.47", "O89": "C87 1.42, W64 2.01"}, "bader_charges_e": {"W64": 0.4, "Hf85": 2.13, "O89": -1.17, "sum over the atoms from the gas": -0.59}, "work_function_eV": 3.42, "dipole_e_Å": 1.36, "other_bonds_since_the_reactants": "W65–Hf85, W69–Hf85, W69–O122, W70–Hf85 and W70–O111 formed"}, {"state": "the settled product", "bonded_neighbours_Å": {"W64": "O89 2.16, 10 W at 2.68 to 3.24, Hf85 3.55", "Hf85": "O100 1.93, O111 2.02, O122 2.05, W65 2.75, W70 3.04, W69 3.13, W64 3.55", "O89": "C87 1.47, W64 2.16, W84 2.20, W81 2.21"}, "bader_charges_e": {"W64": 0.18, "Hf85": 2.08, "O89": -1.21}, "work_function_eV": 3.33, "dipole_e_Å": 1.43}]}], "rates": {"about": "Rates are by transition-state theory, from each named method's energies on r²SCAN+rVV10's structures, with a value for each temperature. The spread is the range of the methods' logarithms. rev-vdW-DF2 and optB88-vdW are close kin, so their agreement shows little. Gases are ideal, with their translation, rigid rotation, symmetry number and spin. Calculated vibrations are r²SCAN+rVV10's harmonic ones, of the whole molecule and of the surface's light atoms that it engages. A small imaginary one counts as real, and any under 50 cm⁻¹ is raised to that. Estimated vibrations come from a rule of ours, which turns a gas's rigid motions into soft vibrations and is fitted to calculated ones, so their prefactors are only typical ones. On 919 calculated states, most of them outside that fit, it misses the free energy's thermal part by 12% on average (about 13-fold in a rate at 280 °C), and by far more with bulky ligands, so it's shifted to match a like calculated state where there is one. Every site is taken to cover 0.2 nm², to match the calculated one, to ignore its neighbours and to trap each molecule that strikes it while it's empty. Desorption follows from that by detailed balance. “At once” marks a constant over kT/h, about 10¹³ s⁻¹, where this theory fails and no spread is given. A reaction's rate is how fast an unreacted site is converted for good, if that were its only reaction. A product can fall back until its by-product leaves, or until a further step uses it up, which is assumed to take a second. Only the time that a site spends unreacted is counted, so a rate can exceed that step's. An H atom that splits off an arriving molecule on a metal is assumed not to return. The rate includes the wait for a molecule, so it can't exceed the collisions, and methods that all reach that limit may still differ on the barrier. Tunnelling, other conformers and a weakly bound molecule's free gliding are left out, so the spread isn't the whole error. These are single steps on an ideal face, and not rates of growth.", "celsius": [150, 250, 350, 450], "gas_pressure_Pa": 10, "log10_collisions_with_a_site_per_second": [4.1, 4.1, 4.0, 4.0], "the_whole_molecule": {"vibrations": "calculated", "entropy_of_adsorption_J_per_mol_K_at_250_C_and_1_bar": -289, "desorption": {"log10_prefactor_per_second_at_250_C": 23.0, "arrhenius_activation_energy_eV_at_250_C": {"r²SCAN+rVV10": 4.01, "rev-vdW-DF2": 3.39, "optB88-vdW": 3.57}, "log10_rate_constant_per_second": {"r²SCAN+rVV10": [-24.8, -15.6, -9.5, -5.0], "rev-vdW-DF2": [-17.4, -9.7, -4.5, -0.7], "optB88-vdW": [-19.6, -11.4, -5.9, -2.0], "spread": [7.4, 5.9, 5.0, 4.3]}}, "log10_share_of_sites_taken_if_it_did_not_react": {"r²SCAN+rVV10": [0.0, 0.0, 0.0, 0.0], "rev-vdW-DF2": [0.0, 0.0, 0.0, 0.0], "optB88-vdW": [0.0, 0.0, 0.0, 0.0], "spread": [0.0, 0.0, 0.0, 0.0]}}, "reactions": [{"equation": "Hf(OiPr)₄ → C₁₂H₂₇HfO₄* + H*, by C–H scission", "vibrations": "calculated and estimated", "over_its_transition_state_from_the_bound_molecule": {"log10_prefactor_per_second_at_250_C": 12.7, "arrhenius_activation_energy_eV_at_250_C": {"r²SCAN+rVV10": 0.53, "rev-vdW-DF2": 0.5, "optB88-vdW": 0.58}, "log10_rate_constant_per_second": {"r²SCAN+rVV10": [6.4, 7.6, 8.4, 9.0], "rev-vdW-DF2": [6.8, 7.9, 8.7, 9.3], "optB88-vdW": [5.8, 7.1, 8.0, 8.7], "spread": [1.0, 0.8, 0.7, 0.6]}}, "log10_reverse_rate_constant_per_second": {"r²SCAN+rVV10": [-2.1, 0.6, 2.5, 3.9], "rev-vdW-DF2": [-0.1, 2.3, 3.9, 5.1], "optB88-vdW": [0.2, 2.6, 4.1, 5.3], "spread": [2.3, 2.0, 1.6, 1.4]}, "log10_chance_that_a_colliding_molecule_reacts_before_it_leaves": {"r²SCAN+rVV10": [0.0, 0.0, 0.0, 0.0], "rev-vdW-DF2": [0.0, 0.0, 0.0, 0.0], "optB88-vdW": [0.0, 0.0, 0.0, 0.0], "spread": [0.0, 0.0, 0.0, 0.0]}, "log10_rate_per_site_per_second_if_it_were_the_only_reaction": {"r²SCAN+rVV10": [4.1, 4.1, 4.0, 4.0], "rev-vdW-DF2": [4.1, 4.1, 4.0, 4.0], "optB88-vdW": [4.1, 4.1, 4.0, 4.0], "spread": [0.0, 0.0, 0.0, 0.0]}}, {"equation": "Hf(OiPr)₄ → Hf(OiPr)₃* + OiPr*", "note": "By r²SCAN+rVV10 at 150 °C its product mostly falls back, so its rate rests on the assumed further step, and would be higher if that is quicker, as when its parts move apart on the metal or one of them desorbs.", "vibrations": "calculated", "over_its_transition_state_from_the_bound_molecule": {"log10_prefactor_per_second_at_250_C": 13.4, "log10_rate_constant_per_second": {"r²SCAN+rVV10": [7.2, 8.4, 9.2, 9.8], "rev-vdW-DF2": [7.7, 8.8, 9.5, 10.1], "optB88-vdW": [7.3, 8.5, 9.3, 9.9], "spread": [0.5, 0.4, 0.3, 0.3]}}, "log10_rate_per_site_per_second_if_it_were_the_only_reaction": {"r²SCAN+rVV10": [-1.4, -1.0, -0.8, -0.7], "rev-vdW-DF2": [-2.0, -1.6, -1.3, -1.0], "optB88-vdW": [-2.5, -1.9, -1.6, -1.3], "spread": [1.1, 0.9, 0.8, 0.6]}}]}, "run_times": ["placing of the adsorbate's starts, by geometry alone: 12 s on 4 vCPUs (Intel Xeon).", "relaxations with a learned potential, and not DFT, 2 runs (129 atoms): 2 to 56 s each on one shared H100.", "anneals by molecular dynamics, and relaxations with a learned potential, and not DFT, 3 runs (129 atoms): 57 to 76 s each on one shared H100.", "search for poses with the learned potential PET-MAD-S 1.6.0 and D3 (129 atoms): 3,447 s on 16 vCPUs (AMD EPYC).", "r²SCAN+rVV10 relaxation, with the learned potential PET-MAD choosing the steps, 9 runs (84 to 129 atoms): 105 to 970 s each on 32 vCPUs (AMD EPYC).", "r²SCAN+rVV10 single point, with a search for lower electronic states, 10 runs (84 to 129 atoms): 584 to 1,237 s each on 32 vCPUs (AMD EPYC, Intel Xeon).", "r²SCAN+rVV10 relaxation of a molecule in the DFT code, with the learned potential PET-MAD choosing the steps (45 atoms): 133 s on 16 vCPUs (AMD EPYC).", "r²SCAN+rVV10 single point of a molecule in the DFT code, with a search for lower electronic states (45 atoms): 87 s on 16 vCPUs (AMD EPYC).", "search for the step's paths with the learned potential PET-MAD and D3(BJ), 2 runs (129 atoms): 2,657 to 4,804 s each on 16 vCPUs (AMD EPYC, Intel Xeon).", "r²SCAN+rVV10 search for saddles and their ends in the DFT code, with the learned potential PET-MAD choosing the steps, 2 runs (129 atoms): 4,820 to 13,195 s each on 32 vCPUs (AMD EPYC).", "rev-vdW-DF2 single point of a molecule in the DFT code, with a search for lower electronic states (45 atoms): 51 s on 16 vCPUs (AMD EPYC).", "optB88-vdW single point of a molecule in the DFT code, with a search for lower electronic states (45 atoms): 54 s on 16 vCPUs (AMD EPYC).", "RPBE single point of a molecule in the DFT code, with a search for lower electronic states (45 atoms): 47 s on 16 vCPUs (AMD EPYC).", "rev-vdW-DF2 single point, with a search for lower electronic states, 2 runs (84 to 129 atoms): 445 to 667 s each on 32 vCPUs (Intel Xeon).", "optB88-vdW single point, with a search for lower electronic states, 2 runs (84 to 129 atoms): 376 to 397 s each on 32 vCPUs (AMD EPYC).", "RPBE single point, with a search for lower electronic states, 2 runs (84 to 129 atoms): 384 to 616 s each on 32 vCPUs (AMD EPYC, Intel Xeon).", "rev-vdW-DF2 single points on 3 structures in the DFT code, with a search for lower electronic states, 2 runs (129 atoms): 1,631 to 1,662 s each on 32 vCPUs (AMD EPYC).", "optB88-vdW single points on 3 structures in the DFT code, with a search for lower electronic states, 2 runs (129 atoms): 1,563 to 1,616 s each on 32 vCPUs (AMD EPYC).", "RPBE single points on 3 structures in the DFT code, with a search for lower electronic states, 2 runs (129 atoms): 1,710 to 1,794 s each on 32 vCPUs (Intel Xeon).", "r²SCAN+rVV10 force constants by finite differences in the DFT code, 16 runs (129 atoms): 4,793 to 14,483 s each on 32 vCPUs (AMD EPYC, Intel Xeon).", "r²SCAN+rVV10 force constants by finite differences in the DFT code, 2 runs (45 atoms): 2,015 to 2,165 s each on 16 vCPUs (AMD EPYC)."]}